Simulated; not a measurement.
{"formula": "Sc4GePSe2", "space_group": "P2/m", "property": "electric field gradients and quadrupole couplings", "method": {"name": "r²SCAN", "program": "dft", "known_error": "In our tests on 74 crystals, 83 quadrupole couplings of various elements lay typically 10% from the measured ones, and within 25% four times in five, though small ones can be far off."}, "notes": ["The gradients are for atoms at rest. Vzz is the tensor's principal value of largest size. A coupling is the size of eQVzz/h, for the isotope's tabulated quadrupole moment Q (Stone, IAEA, INDC(NDS)-0833, 2021). A site's number counts its element's sites in the structure's order."], "caution": "Some of these results are doubtful; see the notes after them.", "values": {"sites": {"Sc1": {"Vzz_1e21_V_per_m2": -0.78, "asymmetry": 0.26, "Vzz_axis": "along its bonds to Ge and Se", "isotope": "45Sc", "quadrupole_coupling_size_MHz": 4.16, "highest_NQR_line_MHz": 0.886}, "Sc2": {"Vzz_1e21_V_per_m2": 0.73, "asymmetry": 0.38, "Vzz_axis": "along its bonds to P and Se", "isotope": "45Sc", "quadrupole_coupling_size_MHz": 3.87, "highest_NQR_line_MHz": 0.816}, "Ge": {"Vzz_1e21_V_per_m2": 0.36, "asymmetry": 0.93, "isotope": "73Ge", "quadrupole_coupling_size_MHz": 1.73, "highest_NQR_line_MHz": 0.267}, "P": {"Vzz_1e21_V_per_m2": 0.2, "asymmetry": 0.95}, "Se1": {"Vzz_1e21_V_per_m2": 0.97, "asymmetry": 0.62}, "Se2": {"Vzz_1e21_V_per_m2": -0.94, "asymmetry": 0.89}}}, "structure": {"cell": {"a": 6.651, "b": 3.838, "c": 6.711, "beta": 109.22}, "sites": [["Sc", "2m", 0.2584, 0, 0.7701], ["Sc", "2n", 0.2464, 0.5, 0.234], ["Ge", "1a", 0, 0, 0], ["P", "1e", 0.5, 0.5, 0], ["Se", "1f", 0, 0.5, 0.5], ["Se", "1g", 0.5, 0, 0.5]], "relaxed_in": "r²SCAN", "starting_structure": "a calculated one from the Alexandria database"}, "ground_state": {"method": "r²SCAN", "program": "dft", "energy_above_hull_meV_per_atom": 0, "magnetic_order": "none"}, "notes_on_the_results": {"notes": ["At Ge, P, Se1 and Se2, a coarser mesh of k-points may change the gradient by up to a quarter, or by 0.04 × 10²¹ V/m² where it is small.", "Where the asymmetry is near 1, Vzz's sign and axis say little."]}, "run_times": {"this_property": ["r²SCAN single point with electric field gradients, 2 runs (8 atoms): 17 s (1,170 k-points) and 33 s (2,376 k-points) on 16 vCPUs (AMD EPYC)."]}}